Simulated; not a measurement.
{"formula": "WNi12Ge3", "space_group": "P4/mmm", "property": "relaxed structure and formation energy", "method": {"name": "r²SCAN", "program": "dft", "known_error": "On alloys and other crystals with few anions or none in our tests, it missed measured formation enthalpies by 0.05 eV per atom and volumes by 1.5% on average. Its competing phases and elements may have used any of our builds. Put on one zero, their energies agreed within 0.13 meV per atom in nine of ten, but about one magnetic run in fifty ended in another state."}, "notes": ["A learned potential took the relaxation's first steps, and DFT finished it. No distortion of lower symmetry was looked for, except any that an order of spins or orbitals brings, so the crystal may be unstable against one.", "The values with spin–orbit coupling rest on a further run, with no atom moved. All the others leave it out.", "The hull is built from a list of measured and predicted phases of these elements, in the same method. Most of those were relaxed by a learned potential and then loosely by DFT, which in a few left the potential's cell as it was.", "In our tests the cohesive energies of 22 transition metals missed by 0.4 eV per atom on average, and a compound carries its elements' errors in proportion.", "The states at the Fermi level are averaged over about 0.1 eV.", "A label such as Ni1 counts that element's sites, in the structure's order.", "The formation energy is relative to bcc W, ferromagnetic fcc Ni and diamond Ge.", "Our list of phases has no other structure of this formula, so none was compared."], "structure": {"cell": {"a": 3.552, "c": 14.202}, "sites": [["W", "1a", 0, 0, 0], ["Ni", "1c", 0.5, 0.5, 0], ["Ni", "1d", 0.5, 0.5, 0.5], ["Ni", "2h", 0.5, 0.5, 0.2505], ["Ni", "4i", 0, 0.5, 0.1257], ["Ni", "4i", 0, 0.5, 0.3759], ["Ge", "1b", 0, 0, 0.5], ["Ge", "2g", 0, 0, 0.2562]], "relaxed_in": "r²SCAN", "before_relaxation": {"source": "a calculated one from the Alexandria database", "space_group": "P4/mmm", "cell": {"a": 3.593, "c": 14.383}, "sites": [["W", "1a", 0, 0, 0], ["Ni", "1c", 0.5, 0.5, 0], ["Ni", "1d", 0.5, 0.5, 0.5], ["Ni", "2h", 0.5, 0.5, 0.2502], ["Ni", "4i", 0, 0.5, 0.1252], ["Ni", "4i", 0, 0.5, 0.3759], ["Ge", "1b", 0, 0, 0.5], ["Ge", "2g", 0, 0, 0.2563]]}}, "values": {"formation_energy_eV_per_atom": -0.175, "energy_above_hull_meV_per_atom": 26, "cohesive_energy_eV_per_atom": 4.89, "band_gap_eV": 0.0, "states_at_fermi_level_per_eV_per_atom": 0.58, "unenhanced_sommerfeld_coefficient_mJ_per_K2_per_mol_of_atoms": 1.37, "density_g_per_cm3": 10.25, "volume_Å3_per_atom": 11.2, "magnetic_order": "none", "formation_energy_with_spin_orbit_eV_per_atom": -0.174, "band_gap_with_spin_orbit_eV": 0.0, "states_at_fermi_level_with_spin_orbit_per_eV_per_atom": 0.56, "dimensions_of_bonding": 3, "is_polar": false, "nearest_neighbours_Å": {"Ni–Ge": 2.46, "Ni–Ni": 2.5, "W–Ni": 2.51}, "neighbours": {"W": "12 Ni (4 at 2.51 and 8 at 2.52 Å) [cuboctahedron]", "Ni1": "4 W at 2.51 Å and 8 Ni at 2.52 Å [cuboctahedron]", "Ni2 and Ni3": "8 Ni at 2.50 to 2.52 Å and 4 Ge at 2.51 Å [cuboctahedron]", "Ni4": "8 Ni (6 at 2.51 and 2 at 2.52 Å), 2 W at 2.52 Å and 2 Ge at 2.57 Å [cuboctahedron]", "Ni5": "4 Ge (2 at 2.46 and 2 at 2.50 Å) and 8 Ni (2 at 2.50, 4 at 2.51 and 2 at 2.52 Å) [cuboctahedron]", "Ge1 and Ge2": "12 Ni at 2.46 to 2.57 Å [cuboctahedron]"}, "shortest_distances_of_other_pairs_Å": {"Ge–Ge": 3.46, "W–W": 3.55, "W–Ge": 3.64}, "lowest_mixture_of_other_formulas": [{"formula": "Ni3Ge", "space_group": "Pm-3m", "share_of_atoms": 0.75, "formation_energy_eV_per_atom": -0.244, "structure_is_from": "the Materials Project"}, {"formula": "WNi3", "space_group": "Pmmn", "share_of_atoms": 0.25, "formation_energy_eV_per_atom": -0.068, "structure_is_by_analogy": true}], "energy_above_that_mixture_meV_per_atom": 26}, "notes_on_the_results": {"notes": ["No lower state came from starting with parallel or opposed spins."]}, "run_times": {"relaxation_and_ground_state": ["The learned potential PET-OMat, first guess at the structure, which DFT may not use (16 atoms): 10 s on 4 vCPUs (AMD EPYC).", "r²SCAN single point, 10 runs (16 atoms): from 8 s (196 k-points, light settings) to 53 s (196 k-points, spin-polarised, light settings) on 4 vCPUs, summing to 4.8 min.", "r²SCAN single point, 3 runs: from 9 s (16 atoms, 196 k-points, spin-polarised, light settings) to 37 s (16 atoms, 1,176 k-points) on 16 vCPUs, summing to 73 s.", "r²SCAN relaxation (16 atoms, 256 k-points, 6 steps): 16 s on 16 vCPUs (AMD EPYC).", "r²SCAN single point with band energies (16 atoms, 256 k-points, bands at 141 k-points): 14 s on 16 vCPUs (AMD EPYC).", "r²SCAN single point with density of states (16 atoms, 98 k-points, 784-point k-mesh for the density of states): 10 s on 16 vCPUs (AMD EPYC).", "r²SCAN+SOC single point with density of states (16 atoms, 98 k-points, 784-point k-mesh for the density of states): 33 s on 16 vCPUs (AMD EPYC).", "Together these used 59 vCPU-minutes."]}}